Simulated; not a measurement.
{"formula": "Cu2ZnSiTe2S2", "space_group": "C2", "property": "point defect", "of": {"defect": "V on Zn's site"}, "method": {"name": "DD-RSH-CAM supercell at one k-point, with the atoms held where r²SCAN left them after a search in PBEsol, and corrected for its size", "program": "Our DFT code for the hybrid's energies, with VASP 6.6.1 for the search and the defect's orbitals, our DFT code for the band gap and the permittivities, and pydefect 0.10.1 for the correction", "known_error": "Only four levels of V to Ni in semiconductors were checked, which were 0.5 eV from measured ones on average and up to 1.2. Those checks against measurement, and any on this hybrid's levels in the notes, took its energies from VASP, and weren't repeated with our DFT code's, which are used here."}, "notes": ["Charges from +3 to −3 were calculated, in a supercell of 48 atoms whose images lie 10.5 Å apart. There, at one mean-value k-point, away from Γ, VASP relaxed 42 defect structures with PBEsol, and then, with r²SCAN, the best at each charge that the defect held. A relaxation stops, often at its first step in the second functional, once it is predicted to gain under 4 meV more in the first or 8 meV in the second, and that gain is counted. One that runs out of steps may have up to 50 meV left. The size correction (after Kumagai and Oba) uses a static permittivity of 10.8 to 11.4 by axis.", "Where V has a partly filled d or f shell, its levels are less sure, since its structures and spins come from semilocal functionals, and a hybrid too can misplace such a shell.", "Only the nearest neighbours are listed, so longer bonds may be left out.", "The remaining notes are on the crystal's structure and ground state.", "r²SCAN puts Cu's and Ag's filled d levels too high, so such a compound's gap is typically 0.6 to 1.1 eV too narrow, and can close."], "values": {"host_band_gap_eV": 2.12, "stable_charges": [1, 0], "transition_levels": [{"charges": "+1/0", "above_valence_band_eV": 0.23, "below_conduction_band_eV": 1.89}]}, "structure": {"cell": {"a": 12.405, "b": 5.602, "c": 5.575, "beta": 115.35}, "sites": [["Cu", "4c", 0.2496, 0, 0.3062], ["Zn", "2a", 0, 0.4745, 0], ["Si", "2b", 0, 0.0402, 0.5], ["Te", "4c", 0.1335, 0.7689, 0.871], ["S", "4c", 0.1192, 0.245, 0.383]], "relaxed_in": "r²SCAN", "starting_structure": "a calculated one from the Open Quantum Materials Database"}, "ground_state": {"method": "r²SCAN", "program": "our DFT code", "energy_above_hull_meV_per_atom": 54, "magnetic_order": "none"}, "notes_on_the_results": {"notes": ["VASP then ran DD-RSH-CAM on eight of the defect's structures and on the perfect cell, with the atoms held. Those are the states that were stable in r²SCAN or might become so, with any other spin that lay lowest in PBEsol but that neither of the two could hold, and the hybrid hasn't tested any other charge. The valence-band top is the perfect cell's highest level, moved by r²SCAN's step from its k-point to the true top, and the gap of 2.1 eV is DD-RSH-CAM's by our DFT code. These values leave out spin–orbit coupling, which narrows the ground state's gap by 0.07 eV. DD-RSH-CAM's share of exact exchange falls from 100% at short range to 11% at long range, which is the inverse of the crystal's electronic permittivity, and is half way between at 0.4 Å. In our tests DD-RSH-CAM gives Cu₂O its measured gap, but makes those of CuCl, CuBr and CuI 0.5 to 0.8 eV too wide. Our DFT code then ran each of VASP's DD-RSH-CAM supercells again, with its own PAW files, starting from VASP's spins, and sought no other spin. The hybrid's energies and forces, the potentials for its size corrections and the perfect cell's levels are all our DFT code's. VASP's runs give only the shapes and heights of the defect's orbitals, which decide whether a state counts, and the atoms' shares of the spin.", "As the Fermi level rises through the gap, the defect's charge goes from +1 to 0. (+1/0) lies 0.23 eV above the valence-band top and 1.89 eV below the conduction-band bottom. No negative state was found to be stable in the gap (though the crossing (0/−1) lies only 0.23 eV inside the conduction band).", "Counting from the valence-band top, the study from r²SCAN's energies, in HSE06's gap of 1.8 eV, has (+1/0) at 0.68 eV. That puts (+1/0) 1.10 eV below HSE06's conduction-band bottom.", "At a charge of +1, with two unpaired electrons and 87% of the atoms' spin on one V, it has 2 S at 2.38 Å and 2 Te at 2.70 Å, where Zn had 2 S at 2.39 Å and 2 Te at 2.65 Å. At a charge of 0, with three unpaired electrons and 95% of the atoms' spin on one V, it has 2 S at 2.38 to 2.47 Å and 2 Te at 2.69 to 2.73 Å, where Zn had 2 S at 2.39 Å and 2 Te at 2.65 Å, and lies 0.3 Å off the site.", "In DD-RSH-CAM some of the charge is in a band at a charge of +3 and +2, so those are left out."]}, "run_times": {"this_property": ["Our DFT code, r²SCAN DFPT permittivity and Born charges with their ground state (8 atoms, 128 k-points, further k-points of its own for the field's response): 73 s on 16 vCPUs (AMD EPYC).", "Our DFT code, RPA@r²SCAN dielectric matrix at one q-point with its ground state (8 atoms, 4 k-points, 730 empty bands, 150 eV screening cutoff): 12 s on 16 vCPUs (AMD EPYC).", "Our DFT code, DD-RSH-CAM single point (8 atoms, 100 k-points): 1.9 min on 16 vCPUs (AMD EPYC).", "Our DFT code, DD-RSH-CAM's screened stand-in single point with band energies (8 atoms, 100 k-points, bands at 3 k-points): 2.5 min on 16 vCPUs (AMD EPYC).", "Our DFT code, r²SCAN single point (8 atoms, 48 k-points): 9 s on 4 vCPUs (Intel Xeon 6975P-C).", "Our DFT code, HSE06 single point with band energies (8 atoms, 100 k-points, bands at 3 k-points): 2.0 min on 16 vCPUs (AMD EPYC).", "Our DFT code, r²SCAN single point with band energies (8 atoms, 135 k-points, bands at 4 k-points): 13 s on 4 vCPUs (AMD EPYC).", "Our DFT code, r²SCAN DFPT Γ-point phonons, permittivity and Born charges with their ground state (8 atoms, 128 k-points, further k-points of its own for the field's response): 2.9 min on 4 vCPUs (AMD EPYC 9R45).", "pydefect, finite-size charge corrections, 61 runs: 1 to 5 s each on 4 vCPUs, summing to 2.6 min.", "Our DFT code, DD-RSH-CAM single point of a supercell, 9 runs (48 atoms, 1 k-point): from 5.7 min to 25 min (spin-polarised) on 4 vCPUs (Intel Xeon), summing to 1.7 h.", "Its runs, timed or not, include those on the perfect crystal, and the semilocal search for the defect's structures."]}}